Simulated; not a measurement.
{"subject": "Segregation of Rh to the coincidence interface of Cu(111) with N-terminated TiN(111)", "series": ["Guests at the coincidence interface of Cu(111) with N-terminated TiN(111), in which the guest changes", "Rh at the interfaces of Cu (fcc), in which the other material or the faces that meet changes"], "method": "Plane-wave PAW r²SCAN, at a cutoff of 510 eV, with no spin–orbit coupling, zero-point energy or entropy. The periodic cell has 147 sites and one guest for every 0.66 nm² of the interface, 8.8 Å from its images. Its size is fixed, and its second interface, whose atoms are held, is 14.0 Å away across the Cu. The learned potential PET-MAD proposed forms at the interface from 19 starts. r²SCAN relaxed 4 of those forms, mostly the likeliest to be lowest. The perfect crystal, in a cell of 108 sites, was searched likewise. The starts had the guest both on sites and in holes, and an atom that it replaces goes to the perfect crystal. A guest beside a vacancy wasn't tried, and a large one may lie lower there. Nor was it tried on the sites of the TiN or inside that, where it may lie lower. Relaxations ran to 0.015 eV/Å, looser than the program's default, on 6 k-points with a Gaussian smearing of 0.25 eV. Each energy is a single point on 36 k-points, at a smearing of 0.15 eV, with a search for lower electronic states, extrapolated to no smearing. In those the program solves a few k-points and interpolates to the rest, which isn't its default, and the search's trials take a coarser mesh. The other cells' meshes are about as dense. The other methods are such single points on r²SCAN's lowest structures, scaled to their own volume of Cu: PBEsol (480 eV, lengths × 0.9964) and RPBE (480 eV, lengths × 1.0269). Neighbours are an element's atoms up to 1.25 times as far as its nearest. A segregation energy is a form's energy less that of the guest's lowest form in the perfect crystal, so a negative one means that the interface binds it. Whether the guest would dissolve or precipitate isn't tested.", "known_errors": "In our tests on 6 cases at interfaces, twice the area moved the lowest segregation energy by 0.04 eV on average (8% of the mean size, and at most 0.11 eV), and the change in the work of separation by 0.07 eV on average (8% of the mean size, and at most 0.18 eV). Harder searches on other potentials found a form over 0.05 eV lower, in the bulk or at the interface, in none of 20 random cases, and on the faces in 4 of 20. None of those tests had a compound wire or SiO2. ", "lab_check": "Too few measurements could be compared to pass or fail our segregation energies at interfaces. Against the only one, a loosely measured enthalpy at Al's interface with Al₂O₃, r²SCAN bound the guest too weakly, by 57% of the measured size.", "clean_interface": {"method": "r²SCAN", "surface_cells_of_wire_and_partner": [4, 3], "angle_between_their_shortest_lattice_vectors_deg": 30.0, "wire_strain_percent": 0, "partner_principal_strains_percent": [-2.4, -2.4], "wire_thickness_A": 14.0, "partner_thickness_A": 8.9, "wire_atoms_in_a_full_layer": 12, "wire_atoms_added_at_the_interface": 0, "wires_outer_layers": [{"atoms": 12, "spacing_from_the_partners_first_layer_A": 1.69}], "pairs_across_the_interface": {"Cu-N": {"shortest_A": 1.9, "within_2.44_A": {"pairs_per_nm2": 31.6, "mean_A": 2.13}}, "Cu-Ti": {"shortest_A": 2.81, "within_3.5_A": {"pairs_per_nm2": 27.1, "mean_A": 3.06}}}, "work_of_separation_J_m2": 2.07, "work_of_parting_one_layer_within_the_wire_J_m2": 3.47, "found_by": "learned potentials' searches over translations and the number of the wire's atoms, with the lowest forms relaxed in r²SCAN. The orientation and termination were chosen, and the interface was kept sharp."}, "in_the_perfect_crystal": [{"form": "in place of Cu", "r²SCAN": {"site_without_the_guest": {"neighbours": "12 Cu at a mean 2.53 Å", "Voronoi_volume_A3": 11.4}, "guest_to_neighbours_A": {"Cu": [2.56, 2.56, 2.56, 2.56, 2.56, 2.56, 2.56, 2.56, 2.56, 2.56, 2.56, 2.56]}, "guest_Voronoi_volume_A3": 11.8, "largest_move_of_the_host_A": 0.03, "guest_Bader_charge_e": -0.43, "guest_Hirshfeld_moment_muB": 0.0}, "PBEsol": {"guest_Hirshfeld_moment_muB": 0.0}, "RPBE": {"guest_Hirshfeld_moment_muB": 0.0}}], "at_the_interface": [{"form": "in place of Cu, 2.9 Å from the plane (the roomiest site)", "such_places_per_nm2": 4.52, "r²SCAN": {"site_without_the_guest": {"neighbours": "12 Cu at a mean 2.53 Å", "Voronoi_volume_A3": 11.5}, "guest_to_neighbours_A": {"Cu": [2.55, 2.55, 2.55, 2.56, 2.56, 2.56, 2.56, 2.56, 2.56, 2.59, 2.59, 2.59]}, "guest_Voronoi_volume_A3": 11.9, "largest_move_of_the_host_A": 0.06, "guest_Bader_charge_e": -0.41, "guest_Hirshfeld_moment_muB": 0.0, "segregation_energy_eV": 0.02}, "PBEsol": {"guest_Hirshfeld_moment_muB": 0.0}, "RPBE": {"guest_Hirshfeld_moment_muB": 0.0}}, {"form": "in place of Cu, 2.9 Å from the plane", "such_places_per_nm2": 13.55, "r²SCAN": {"site_without_the_guest": {"neighbours": "12 Cu at a mean 2.52 Å", "Voronoi_volume_A3": 11.4}, "guest_to_neighbours_A": {"Cu": [2.49, 2.53, 2.53, 2.54, 2.55, 2.55, 2.56, 2.56, 2.57, 2.57, 2.59, 2.6]}, "guest_Voronoi_volume_A3": 11.8, "largest_move_of_the_host_A": 0.05, "guest_Bader_charge_e": -0.42, "guest_Hirshfeld_moment_muB": 0.0, "segregation_energy_eV": 0.1}}, {"form": "in place of Cu, 0.8 Å from the plane", "such_places_per_nm2": 13.55, "r²SCAN": {"site_without_the_guest": {"neighbours": "2 N at a mean 2.17 Å, 9 Cu at a mean 2.53 Å and 3 Ti at a mean 3.28 Å", "Voronoi_volume_A3": 10.9}, "guest_to_neighbours_A": {"N": [2.12, 2.14], "Cu": [2.54, 2.57, 2.57, 2.58, 2.58, 2.59, 2.61, 2.62, 2.64], "Ti": [2.76, 3.43, 3.45]}, "guest_Voronoi_volume_A3": 11.2, "largest_move_of_the_host_A": 0.09, "guest_Bader_charge_e": 0.02, "guest_Hirshfeld_moment_muB": 0.0, "segregation_energy_eV": 0.38}}, {"form": "in place of Cu, 1.0 Å from the plane (the tightest site)", "such_places_per_nm2": 4.52, "r²SCAN": {"site_without_the_guest": {"neighbours": "1 N at a mean 1.90 Å and 9 Cu at a mean 2.50 Å", "Voronoi_volume_A3": 10.6}, "guest_to_neighbours_A": {"N": [1.95], "Cu": [2.48, 2.48, 2.48, 2.55, 2.56, 2.56, 2.57, 2.57, 2.57]}, "guest_Voronoi_volume_A3": 11.1, "largest_move_of_the_host_A": 0.08, "guest_Bader_charge_e": -0.16, "guest_Hirshfeld_moment_muB": 0.0, "segregation_energy_eV": 0.59}}], "lowest_form": {"segregation_energy_eV": {"r²SCAN": 0.02, "PBEsol": 0.02, "RPBE": 0.0}, "agreement": "In r²SCAN, PBEsol and RPBE the value is within 0.05 eV of zero."}, "cohesion": {"method": "The cell is parted between its two materials by 13 Å of vacuum, with a dipole correction, and relaxed. The change in the work of separation is the guest's energy on the faces less that in its lowest form at the interface (Rice and Wang's measure), so a positive one strengthens it and a negative one embrittles it. This is ideal brittle parting, with no plasticity, and it matters only as far as the guest gathers there. r²SCAN relaxed 4 of the potential's forms on the faces. The two materials stay joined at the cell's second interface.", "lab_check": "This sort missed its lab check, of the sign of a guest's effect on adhesion. With the guest in the lowest form that counted on either face, r²SCAN (in some cases r²SCAN+rVV10) had the right sign in 12 of 13 cases where it lowers a measured adhesion, and in 6 of 11 where it raises one (3 of 11 before we found values on oxides' faces unsound, and stopped counting them). With the guest kept on the wire's face those were 9 of 13 and 9 of 11. Most of the measurements are loose, and a bare face can be far more reactive than a real one.", "with_the_guest_on_the_face_of_the_wire": {"form": "in place of Cu, 2.0 Å beneath the outermost plane of the face of Cu", "r²SCAN": {"site_without_the_guest": {"neighbours": "12 Cu at a mean 2.52 Å", "Voronoi_volume_A3": 11.4}, "guest_to_neighbours_A": {"Cu": [2.54, 2.54, 2.54, 2.56, 2.56, 2.56, 2.56, 2.56, 2.56, 2.57, 2.57, 2.57]}, "guest_Voronoi_volume_A3": 11.8, "largest_move_of_the_host_A": 0.06, "guest_Bader_charge_e": -0.4, "guest_Hirshfeld_moment_muB": 0.0, "change_in_work_function_eV": 0.01, "segregation_energy_eV": 0.11}, "PBEsol": {"guest_Hirshfeld_moment_muB": 0.0}, "RPBE": {"guest_Hirshfeld_moment_muB": 0.0}, "change_in_work_of_separation_eV_per_guest": {"r²SCAN": 0.08, "PBEsol": 0.1, "RPBE": 0.09}}, "with_the_guest_on_the_face_of_the_other_material": {"form": "added, 1.1 Å beyond the outermost plane of the face of TiN", "r²SCAN": {"guest_to_neighbours_A": {"N": [2.04, 2.04, 2.04], "Ti": [2.66, 2.66, 2.66]}, "largest_move_of_the_host_A": 0.08, "guest_Bader_charge_e": 0.73, "guest_Hirshfeld_moment_muB": 1.45, "change_in_work_function_eV": -1.76}, "PBEsol": {"guest_Hirshfeld_moment_muB": 1.28}, "RPBE": {"guest_Hirshfeld_moment_muB": 1.4}}}, "structure": {"about": "The lowest form at the interface, relaxed in r²SCAN, in Å, from the guest outwards. The interface is normal to z.", "cell": [[7.585, 4.379, 0.0], [-7.585, 4.379, 0.0], [0.0, 0.0, 22.909]], "atoms": "Rh 0.00 0.00 0.00; Cu -1.26 2.22 -0.06; Cu -1.29 -2.21 -0.06; Cu 2.55 -0.01 -0.06; Cu -2.56 -0.01 -0.05; Cu 1.27 2.22 -0.05; Cu 1.29 -2.21 -0.05; Cu 1.27 -0.76 2.09; Cu 0.02 1.49 2.09; Cu -1.30 -0.72 2.09; Cu -1.27 0.74 -2.13; Cu 0.00 -1.47 -2.13; Cu 1.27 0.74 -2.13; Cu -2.52 1.46 1.89; Cu 2.52 1.45 1.89; Cu 0.00 -2.92 1.89; Cu -2.53 -1.46 -2.12; Cu 0.00 2.92 -2.12; Cu 2.53 -1.46 -2.12; N 0.00 0.00 3.68; Cu 3.80 -0.72 2.04; Cu 0.00 4.37 -0.06; Cu -3.78 -2.19 -0.06; Cu 3.79 -2.18 -0.06; Cu -3.82 -0.76 2.04; Cu -3.80 0.73 -2.11; Cu 3.80 0.73 -2.11; Cu -1.26 -0.73 -4.18; Cu 1.27 -0.73 -4.18; Cu 0.00 1.46 -4.18; N -2.52 -1.46 3.64; N 0.01 2.91 3.64; N 2.53 -1.46 3.64; N -2.52 1.45 3.79; N 2.53 1.46 3.79; N 0.01 -2.92 3.79; Ti -1.68 0.00 4.74; Ti 0.84 1.46 4.74; Ti 0.85 -1.46 4.74; Cu -5.06 0.00 -0.02; Cu 5.06 0.00 -0.02; Cu -2.53 1.46 -4.18; Cu 0.00 -2.92 -4.18; Cu 2.53 1.46 -4.18; Cu -5.02 1.45 2.04; Cu 5.07 1.45 2.04; Cu -5.05 -1.45 -2.11; Cu 5.06 -1.45 -2.11; Cu -3.79 -0.73 -4.17; Cu -2.52 -2.92 -4.18; Cu 1.27 3.65 -4.17; Cu -1.26 3.65 -4.18; Cu 3.79 -0.73 -4.17; Cu 2.53 -2.92 -4.17; Ti -1.68 2.92 4.73; Ti -1.69 -2.92 4.73; Ti 3.38 -0.01 4.73; Cu 0.00 0.00 -6.23; N -5.05 0.00 3.66; N 5.06 0.00 3.66; N -0.84 1.46 6.06; N -0.84 -1.46 6.06; N 1.69 0.00 6.06; Ti -4.21 -1.46 4.73; Ti -4.22 1.46 4.73; Cu 6.31 -0.73 2.04; Cu -6.33 -0.69 2.04; Cu -6.32 0.72 -2.11; Cu 6.32 0.72 -2.11; Cu 2.53 -0.01 -6.24; Cu 1.26 2.19 -6.24; Cu -1.27 -2.19 -6.24; Cu -2.53 -0.01 -6.24; Cu -1.26 2.19 -6.24; Cu 1.27 -2.19 -6.24; N -3.37 0.00 6.06; N 1.69 2.92 6.06; N 1.69 -2.92 6.06; Ti 0.00 0.00 7.29; N 4.21 -1.46 6.05; N 4.22 1.46 6.05; Cu 0.00 4.37 -6.24; Cu 3.79 -2.19 -6.24; Cu -3.79 -2.19 -6.24; Ti -2.53 -1.46 7.28; Ti 0.00 2.92 7.28; Ti -2.53 1.46 7.28; Ti 2.53 -1.46 7.28; Ti 2.53 1.46 7.28; Ti 0.00 -2.92 7.28; Cu 5.06 0.00 -6.22; Cu -5.06 0.00 -6.22; Ti -6.74 -0.01 4.73; Cu 1.25 0.73 -8.29; Cu -1.26 0.72 -8.29; Cu 0.01 -1.45 -8.29; N -1.68 0.00 8.51; N 0.84 1.46 8.51; N 0.85 -1.46 8.51; Cu 0.00 2.92 -8.34; Cu 2.53 -1.46 -8.34; Cu -2.53 -1.46 -8.34; Ti 5.06 0.00 7.28; Ti -5.05 0.00 7.29; N 6.74 0.00 6.05; Cu 3.80 0.72 -8.29; Cu -3.81 0.73 -8.29; N -1.69 -2.92 8.51; N -1.68 2.92 8.51; N 3.37 0.00 8.51; N -4.21 -1.46 8.51; N -4.21 1.46 8.51; Cu -5.05 -1.45 -8.29; Cu 5.06 -1.45 -8.29; Ti -0.84 1.46 9.83; Ti -0.84 -1.46 9.83; Ti 1.68 -0.01 9.83; Ti -3.37 -0.01 9.83; Ti 1.68 2.92 9.83; Ti 1.69 -2.92 9.83; Cu 6.31 0.73 -8.29; Cu -6.31 0.72 -8.29; Cu -1.25 -0.75 -10.39; Cu -0.02 1.46 -10.39; Cu 1.28 -0.71 -10.39; Cu -2.53 1.46 -10.24; Cu 0.00 -2.92 -10.24; Cu 2.53 1.46 -10.24; Ti 4.21 -1.45 9.83; Ti 4.22 1.46 9.83; N -6.74 0.00 8.51; N 0.00 0.00 10.92; Cu -3.78 -0.71 -10.39; Cu 1.28 3.63 -10.39; Cu 2.51 -2.92 -10.39; Cu 3.80 -0.75 -10.39; N -2.53 1.46 10.78; N 0.00 -2.92 10.78; N 2.53 1.46 10.78; N -2.53 -1.46 10.91; N 0.00 2.92 10.91; N 2.53 -1.46 10.91; Cu 5.03 1.46 -10.39; Ti 6.74 -0.01 9.83; N -5.06 0.00 10.92; N 5.06 0.00 10.92; Cu 6.34 -0.71 -10.39"}, "run_times": ["relaxations with the learned potential PET-MAD, which propose the guest's sites, 3 runs (108 to 147 atoms): 119 to 262 s each on 16 vCPUs (AMD EPYC, Intel Xeon).", "r²SCAN relaxation, 10 runs (108 to 147 atoms): 95 to 1,540 s each on 8 vCPUs (AMD EPYC, Intel Xeon).", "r²SCAN single point, with a search for lower electronic states, in the DFT code (108 atoms): 36 s on one H200.", "r²SCAN single point, with a search for lower electronic states, in the DFT code, 7 runs (108 to 147 atoms): 795 to 3,549 s each on 16 vCPUs (AMD EPYC, AMD EPYC 9755, Intel Xeon, Intel Xeon 6975P-C).", "PBEsol stresses of the perfect crystal, for its lattice, in the DFT code (1 atoms): 4 s on 16 vCPUs (AMD EPYC).", "PBEsol single point, with a search for lower electronic states, in the DFT code, 2 runs (108 to 147 atoms): 633 to 922 s each on 16 vCPUs (AMD EPYC, Intel Xeon).", "PBEsol single point, with a search for lower electronic states, in the DFT code, 2 runs (108 to 147 atoms): 22 to 31 s each on one H200.", "RPBE stresses of the perfect crystal, for its lattice, in the DFT code (1 atoms): 5 s on 16 vCPUs (AMD EPYC).", "RPBE single point, with a search for lower electronic states, in the DFT code, 2 runs (108 to 147 atoms): 845 to 897 s each on 16 vCPUs (Intel Xeon).", "RPBE single point, with a search for lower electronic states, in the DFT code, 3 runs (108 to 148 atoms): 30 to 46 s each on one H100.", "r²SCAN single point, with a search for lower electronic states, in the DFT code, 4 runs (147 to 148 atoms): 46 to 95 s each on one H100.", "RPBE single point, with a search for lower electronic states, in the DFT code, 2 runs (147 atoms): 29 to 37 s each on one H200.", "r²SCAN relaxation, 2 runs (147 to 148 atoms): 27 to 42 s each on one H100.", "r²SCAN relaxation, 5 runs (147 to 148 atoms): 275 to 958 s each on 16 vCPUs (AMD EPYC, AMD EPYC 9755, Intel Xeon).", "r²SCAN single point, with a search for lower electronic states, in the DFT code, in which at least one calculation stopped for want of memory (148 atoms): 2,468 s on 16 vCPUs (Intel Xeon).", "PBEsol single point, with a search for lower electronic states, in the DFT code, 3 runs (147 to 148 atoms): 37 to 46 s each on one H100."]}